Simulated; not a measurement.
{"formula": "Na3Cd2ZrO6", "space_group": "C2/m", "property": "band gap", "method": {"name": "HSE06, without phonons or spin–orbit coupling", "program": "dft", "known_error": "We have no test on such magnets, and in our tests on 44 magnetic insulators of 3d metals HSE06 missed the measured gap by 0.7 eV on average."}, "notes": ["The least direct gap is taken within one spin.", "HSE06's band edges were sought on its k-mesh, at points where the ground state's bands lie at or near their edges, and where its own levels pointed to a narrower gap. So a place that symmetry doesn't fix is usually taken from those bands, and is only rough.", "Coordinates of k are in the reciprocal axes of the conventional cell.", "The remaining notes are on the crystal's structure and ground state.", "r²SCAN can give a metal moments that are too large, or that the real one lacks, and can choose the wrong order."], "caution": "The crystal's structure or ground state is in some doubt; see the notes after the results.", "structure": {"cell": {"a": 5.745, "b": 9.719, "c": 5.845, "beta": 110.27}, "sites": [["Na", "2a", 0, 0, 0], ["Na", "4g", 0, 0.3279, 0], ["Cd", "4h", 0, 0.1675, 0.5], ["Zr", "2d", 0, 0.5, 0.5], ["O", "4i", 0.261, 0, 0.7123], ["O", "8j", 0.2234, 0.3449, 0.7245]], "relaxed_in": "r²SCAN", "starting_structure": "a calculated one from the Alexandria database"}, "values": {"band_gap_eV": 0.19, "gap_type": "indirect", "valence_top_at": "near k = (0.33, 0.5, −0.33)", "conduction_bottom_at": "zone-boundary point k = (0.5, 0.5, 0)", "least_direct_gap_eV": 0.3, "least_direct_gap_at": "near k = (0.31, 0.45, 0.32)", "sizes_of_the_largest_moments_within_atomic_spheres_μB": {"O": 0.19}}, "ground_state": {"method": "r²SCAN", "program": "dft", "energy_above_hull_meV_per_atom": 61, "band_gap_eV": 0.0, "magnetic_order": "ferromagnetic", "kind_of_order_is_decided_in_this_method": false}, "notes_on_the_results": {"notes": ["Both edges belong to the minority spin.", "The remaining notes are on the crystal's structure and ground state.", "The magnetic order is undecided, since the lowest states are too close to rank with confidence.", "The ground state's Fermi level lies about 0.2 eV below a gap of about 2.9 eV, with 1 hole between them for every 12 atoms. The crystal's carriers and moments are those of holes in its anions' p bands. A functional without exact exchange spreads such holes too far, and so can a hybrid on the same symmetric structure. A real crystal would probably trap them, on single anions or in bonds between two, and not be a magnetic metal."]}, "run_times": {"this_property": ["HSE06 single point with band energies, 4 runs (12 atoms, 96 k-points, spin-polarised): from 70 s (bands at 15 k-points) to 86 s (bands at 11 k-points) on 16 vCPUs (Intel Xeon), summing to 5.3 min."]}}